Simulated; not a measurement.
{"formula": "V3Rh3Pt2", "space_group": "Immm", "property": "electric field gradients and quadrupole couplings", "method": {"name": "r²SCAN", "program": "dft", "known_error": "These runs use the DFT code's usual PAW data, as the ground state did."}, "notes": ["The gradients are for atoms at rest. Vzz is the tensor's principal value of largest size. A coupling is the size of eQVzz/h, for the isotope's tabulated quadrupole moment Q (Stone, IAEA, INDC(NDS)-0833, 2021). A site's number counts its element's sites in the structure's order.", "Spin–orbit coupling is left out, which can move the gradients at and beside Pt. In our tests it moved some heavy elements' by next to nothing, and Bi's in Bi₂Se₃ by over half.", "We haven't compared a gradient at Pt with measurement, so the known error doesn't cover it.", "The remaining notes are on the crystal's structure and ground state.", "r²SCAN can give a metal moments that are too large, or that the real one lacks, and can choose the wrong order."], "caution": "The crystal's structure or ground state is in some doubt; see the notes after the results.", "values": {"sites": {"V1": {"Vzz_1e21_V_per_m2": -0.81, "asymmetry": 0.63, "isotope": "51V", "quadrupole_coupling_size_MHz": 1.02, "highest_NQR_line_MHz": 0.21}, "V2": {"Vzz_1e21_V_per_m2": 0.55, "asymmetry": 0.46, "isotope": "51V", "quadrupole_coupling_size_MHz": 0.69, "highest_NQR_line_MHz": 0.145}, "Rh1": {"Vzz_1e21_V_per_m2": 3.61, "asymmetry": 0.07}, "Rh2": {"Vzz_1e21_V_per_m2": 4.76, "asymmetry": 0.65}, "Pt": {"Vzz_1e21_V_per_m2": 4.24, "asymmetry": 0.78}}}, "structure": {"cell": {"a": 3.714, "b": 3.861, "c": 15.484}, "sites": [["V", "2a", 0, 0, 0], ["V", "4j", 0.5, 0, 0.3762], ["Rh", "2c", 0.5, 0.5, 0], ["Rh", "4j", 0.5, 0, 0.1202], ["Pt", "4i", 0, 0, 0.2537]], "relaxed_in": "r²SCAN", "starting_structure": "a calculated one from the Alexandria database"}, "ground_state": {"method": "r²SCAN", "program": "dft", "energy_above_hull_meV_per_atom": 84, "magnetic_order": "antiferromagnetic", "kind_of_order_is_decided_in_this_method": false}, "notes_on_the_results": {"notes": ["By Löwdin's projections in the DFT code, Pt's d orbitals hold 8.90 electrons, and dxy + dx²−y² − (dxz + dyz)/2 − dz² is −0.03, with z along the axis of Vzz. These counts move charge from anions to cations, so they compare only between sites with like neighbours, and to about 0.03 electron. A positive imbalance makes Vzz more positive, but uneven p orbitals, which aren't counted, often outweigh it.", "The gradient at Pt is what is left of large parts that cancel.", "At V1, V2, Rh1 and Rh2, a coarser mesh of k-points may change the gradient by up to a quarter, or by 0.04 × 10²¹ V/m² where it is small.", "The gradients are those of the magnetic state, whose order, uneven filling of the orbitals or slight distortion can give a site a gradient or an asymmetry that the structure's symmetry forbids. Where it makes a site's atoms differ, the largest is given. Vzz runs from −4.19 to +4.24 at Pt, from −0.51 to +0.55 at V2, from +3.28 to +3.61 at Rh1 and from +4.40 to +4.76 at Rh2. An NQR line leaves out the hyperfine field of that order, which would split it.", "The remaining notes are on the crystal's structure and ground state.", "In its magnetic order, a distortion shifts atoms by up to 0.01 Å, which is averaged out in the structure that is given."]}, "run_times": {"this_property": ["r²SCAN single point with electric field gradients (32 atoms, 300 k-points, spin-polarised): 4.3 min on 16 vCPUs (Intel Xeon).", "r²SCAN single point with electric field gradients on a coarser k-mesh as a check (32 atoms, 135 k-points, spin-polarised): 3.3 min on 16 vCPUs (Intel Xeon).", "r²SCAN single point (32 atoms, 240 k-points, spin-polarised): 6.5 min on 16 vCPUs (Intel Xeon).", "Together these used 3.7 vCPU-hours."]}}